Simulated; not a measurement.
{"formula": "(N2H6)(BF4)2", "space_group": "P-1", "property": "Bader charges", "method": {"name": "r²SCAN+rVV10, with Bader's analysis of the density", "program": "our DFT code", "known_error": "In our tests on over 100 crystals, our DFT code's and VASP's mean charges of an element differed by 0.01 e in the median, and by about 0.3 e at most, in perchlorates, where our DFT code's match a calculation with all the electrons."}, "notes": ["A Bader charge is not an oxidation state: in a salt it's usually smaller, and in an alloy it also counts how the atoms share the space.", "Our own script averages the atoms' charges, and gives any maximum of the density on a bond between two like atoms of a non-metal or metalloid to those atoms.", "The remaining notes are on the crystal's structure and ground state.", "In a crystal of molecules, the gap in r²SCAN+rVV10 was typically 35 to 45% narrower than by G₀W₀ in our tests."], "values": {"mean_charges_e": {"B": 2.52, "N": -0.78, "H": 0.56, "F": -0.85}, "mean_basin_volumes_Å3": {"B": 1.0, "N": 10.3, "H": 2.0, "F": 14.5}}, "structure": {"cell": {"a": 5.198, "b": 5.115, "c": 6.394, "alpha": 106.16, "beta": 108.02, "gamma": 96.37}, "sites": [["B", "2i", 0.1426, 0.2445, 0.3196], ["N", "2i", 0.4661, 0.6346, 0.0213], ["H", "2i", 0.3317, 0.6422, 0.1119], ["H", "2i", 0.3557, 0.2116, 0.8789], ["H", "2i", 0.3717, 0.6612, 0.8634], ["F", "2i", 0.1275, 0.8991, 0.7234], ["F", "2i", 0.1125, 0.451, 0.2112], ["F", "2i", 0.2808, 0.3672, 0.5578], ["F", "2i", 0.2859, 0.0617, 0.2218]], "relaxed_in": "r²SCAN+rVV10", "starting_structure": "a calculated one from the Materials Project"}, "ground_state": {"method": "r²SCAN+rVV10", "program": "our DFT code", "energy_above_hull_meV_per_atom": 51, "magnetic_order": "none"}, "run_times": {"this_property": ["Our DFT code, r²SCAN+rVV10 single point with Bader charges (18 atoms, 300 k-points): 6 s on 16 vCPUs (AMD EPYC)."]}}